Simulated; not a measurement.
{"formula": "MgTiO3", "space_group": "R3c", "property": "point defect", "of": {"defect": "Cl on O's site"}, "method": {"name": "r²SCAN supercell at one k-point, searched from several starting structures in PBEsol, relaxed in VASP, given its energies by single points in our DFT code, corrected for its size, and set against HSE06's band edges", "program": "VASP 6.6.1 for the supercells' structures, with our DFT code for their energies, our DFT code for the band edges and the permittivity, and pydefect 0.10.1 for the correction", "known_error": "Twenty donors' levels were 0.15 eV from measured ones on average, but the seven deeper than 0.1 eV were 0.4 off and the worst 1.4; formation energies were 0.5 eV off for Schottky and Frenkel pairs, nearly all in halides, and a like calculation of neutral oxygen vacancies was 0.8 eV off. All those tests but the oxygen vacancies' had VASP's energies for the supercells, and not our DFT code's. The cells weren't relaxed again in our DFT code, which would usually change the energies only slightly. A capture's relaxation and emission peak are more sensitive to that."}, "notes": ["Charges from +1 to −1 were calculated, in a supercell of 80 atoms whose images lie 10.1 Å apart. There, at one mean-value k-point, away from Γ, VASP relaxed eight defect structures with PBEsol, and then, with r²SCAN, the best at each charge that the defect held. A relaxation stops, often at its first step in the second functional, once it is predicted to gain under 4 meV more in the first or 8 meV in the second, and that gain is counted. One that runs out of steps may have up to 50 meV left. The size correction (after Kumagai and Oba) uses a static permittivity of 17 to 24 by axis.", "Only the nearest neighbours are listed, so longer bonds may be left out. In such a compound of Ti, HSE06's gap may be too wide as well as too narrow, and the levels' depths err with it. The edges' error also passes into the formation energies of charged states, and of those with a shallow or localised carrier.", "The remaining notes are on the crystal's structure and ground state.", "In a wide-gap oxide of Ti, V, Nb, Ta, Mo or W, the gap in r²SCAN is typically 0 to 15% below the measured edge of absorption, by our tests."], "caution": "Some of these results are doubtful; see the notes after them.", "structure": {"cell": {"a": 5.069, "c": 13.74}, "sites": [["Mg", "6a", 0, 0, 0], ["Ti", "6a", 0, 0, 0.2141], ["O", "18b", 0.0426, 0.3465, 0.2735]], "relaxed_in": "r²SCAN", "starting_structure": "a calculated one from the Materials Cloud three-dimensional crystals database, as copied in the data set Massive Atomic Diversity"}, "values": {"host_band_gap_eV": 5.11, "stable_charges": [1, 0], "further_charges_may_be_stable": true, "transition_levels": [{"charges": "+1/0", "above_valence_band_eV": 4.3, "below_conduction_band_eV": 0.81, "kind": "electron localised at the defect"}], "formation_energy_with_fermi_level_at_valence_band_top_eV": {"+1": -1.7, "0": 2.6}, "formation_energy_with_fermi_level_in_mid_gap_eV": 0.86, "growth_for_these_energies": {"favours_the_defect": "most", "chemical_potentials_from_elements_at_0_K_eV": {"Cl": -2.31, "O": -4.15}, "in_equilibrium_with": ["solid Mg₂TiO₄ from the Materials Project", "solid MgCl₂ from the Materials Project", "solid Mg₁₁Ti₂₅O₆₀ from the Materials Project"]}, "unpaired_electrons": {"+1": 0, "0": 1}, "capture_of_a_carrier": {"charge_before": 0, "captures": "hole", "zero_phonon_line_eV": 4.3, "relaxation_energy_eV": 0.82, "mean_phonon_energy_meV": 81, "huang_rhys_factor": 10.2, "classical_barrier_to_nonradiative_capture_eV": 3.69, "emission_peak_if_radiative_eV": 3.48, "emission_width_at_300_K_eV": 0.63}}, "ground_state": {"method": "r²SCAN", "program": "our DFT code", "energy_above_hull_meV_per_atom": 21, "magnetic_order": "none"}, "notes_on_the_results": {"notes": ["Aligned by the mean electrostatic potential, HSE06's valence-band top lies 0.71 eV below r²SCAN's, and its conduction-band bottom 0.54 eV above r²SCAN's, whose gap is 3.86 eV with the supercell's settings. Unless it is said below, a deep level stays put while those edges move, so its depth changes by that edge's shift.", "The formation energies and levels are from single points in our DFT code with r²SCAN, at the same k-point, on the structures that VASP relaxed: the perfect cell's and the defect's at a charge of +1, and also as the trapped electron distorts it. The elements' energies are our DFT code's too, as the chemical potentials are. The structures, the spins, the orbitals that decide which states count and the relaxation that follows a capture are VASP's. So are r²SCAN's own gap and band edges above, and the energy by which the perfect crystal traps a carrier, which therefore compares only roughly with the energies here.", "At the level (+1/0) the electron is localised on a single Ti (one with 1 Cl and 5 O neighbours). Its energy is taken from the orbital that it fills, in the distorted cell with that orbital empty, since r²SCAN would spread it out, and moves with the conduction-band bottom from r²SCAN to HSE06. It isn't known whether the defect can turn negative, since no starting structure put a second electron into the first one's distortion.", "At a charge of +1, it has 2 Mg at 2.26 to 2.39 Å and 2 Ti at 2.30 to 2.42 Å, where O had 2 Ti at 1.85 to 2.14 Å and 2 Mg at 2.05 to 2.14 Å. At a charge of 0 the defect has the localised electron. 78% of its orbital is on one Ti. The Ti's 5 bonds to O, of 1.83 to 2.16 Å, lengthen by between 0.02 and 0.13 Å, and its bond to Cl, of 2.30 Å, shortens by 0.02 Å.", "These energies put the crystal 1 meV per atom above its competing phases of other formulas, which is within the functional's error, so it is taken as level with them, which narrows the chemical potentials' range or fixes them.", "At a charge of 0 the defect can capture a hole from the valence-band top, which frees 4.30 eV. The atoms then move, by 1.1 amu^½ Å in mass-weighted distance, and give 0.82 eV to phonons, so the emission peaks at 3.48 eV. Of that relaxation, 0.35 eV is the correction for the cell's size, mostly for the ions' polarisation beyond it. The motion and its forces are only those within the cell. By the forces that set off that motion, the phonons' mean energy is 81 meV, and so the Huang–Rhys factor is 10. That makes the band 0.61 eV wide at half its height in the cold, and 0.63 eV at 300 K. The two states' parabolas cross 3.7 eV up, which is the classical barrier to capture without light. Any error in HSE06's gap passes into these energies. Stiff modes rule the phonons' mean energy, so the Huang–Rhys factor is a lower bound. The hole is taken from its band's edge, though by this method it first traps itself in this crystal, by 0.64 eV, which would lower the zero-phonon line by as much. In our tests in GaN, this method's emission peaks were 0.15 to 0.9 eV too low.", "At a charge of −1 the extra electrons spread widely from each of the search's usual starting structures that settled in PBEsol, whose conduction band lies too low. So four distorted starting structures were relaxed again at a k-point where that band lies 0.08 eV higher. None gave a settled structure with those electrons localised in the gap. A DX centre isn't ruled out.", "By this method an electron also traps itself in the perfect crystal, by 0.50 eV, so no more than the rest of its depth binds it to the defect.", "Cl₂ and O₂ are taken as no richer than at 1000 K and 1 bar, and all else is at 0 K. With the Fermi level less than 1.70 eV above the valence-band top its energy is below zero, so it would form until it had pushed the Fermi level back.", "The remaining notes are on the crystal's structure and ground state.", "The crystal lies 21 meV per atom above another structure of this formula, a measured one (COD 9003758) in space group R-3."]}, "run_times": {"this_property": ["Our DFT code, r²SCAN single point, 4 runs: from 6 s (10 atoms, 108 k-points) to 42 s (80 atoms, 1 k-point, charged cell) on 4 vCPUs, summing to 1.9 min.", "Our DFT code, HSE06 single point with band energies (10 atoms, 4×4×4 k-mesh, bands at 4 k-points): 18 s on 16 vCPUs (AMD EPYC).", "Our DFT code, r²SCAN single point with band energies, 2 runs (10 atoms, 6×6×6 k-mesh): 10 s (bands at 4 k-points) and 10 s (bands at 18 k-points) on 4 vCPUs.", "Our DFT code, r²SCAN DFPT Γ-point phonons, permittivity and Born charges with their ground state (10 atoms, 108 k-points, further k-points of its own for the field's response): 14 s on 16 vCPUs (AMD EPYC).", "pydefect, finite-size charge corrections, 14 runs: 2 to 4 s each on 4 vCPUs (AMD EPYC), summing to 42 s.", "Its runs, timed or not, include those on the perfect crystal, and any on an element, but not those behind its hull of competing phases."]}}